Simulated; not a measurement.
{"formula": "NaInGe", "space_group": "F-43m", "property": "band gap", "method": {"name": "HSE06, without phonons or spin–orbit coupling, but for the values that name the coupling", "program": "dft", "known_error": "In our tests HSE06 closed several narrow gaps, of up to 0.3 eV, and an optical one of 0.75 eV. A zero can also be false where the real crystal has a lower symmetry."}, "notes": ["The change that spin–orbit coupling makes to the gap is from HSE06 made self-consistent with it."], "caution": "The crystal's structure or ground state is in some doubt; see the notes after the results.", "values": {"band_gap_eV": 0.0, "band_gap_with_spin_orbit_eV": 0.0}, "structure": {"cell": {"a": 6.602}, "sites": [["Na", "4a", 0, 0, 0], ["In", "4b", 0.5, 0.5, 0.5], ["Ge", "4c", 0.25, 0.25, 0.25]], "relaxed_in": "r²SCAN", "starting_structure": "a calculated one from the Open Quantum Materials Database"}, "ground_state": {"method": "r²SCAN", "program": "dft", "energy_above_hull_meV_per_atom": 14, "band_gap_eV": 0.0, "magnetic_order": "none"}, "notes_on_the_results": {"notes": ["The bands touch, cross or nearly do, so any gap is under 0.05 eV.", "The band edges aren't followed once the gap has closed, so how far the bands overlap or have crossed is unknown.", "With the coupling, the bands touch or nearly do, so any gap is under 0.05 eV.", "The remaining notes are on the crystal's structure and ground state.", "The crystal lies 14 meV per atom above another structure of this formula, one from Alexandria in space group P6_3mc.", "The ground state's bands, in r²SCAN, touch or overlap only slightly, and that functional can close a real gap."]}, "run_times": {"this_property": ["HSE06 single point with band energies (3 atoms, 6×6×6 k-mesh, bands at 1 k-point): 5 s on 16 vCPUs (AMD EPYC).", "r²SCAN+SOC single point with band energies (3 atoms, 7×7×7 k-mesh, with a search for the band edges over many further k-points): 5 s on 4 vCPUs (AMD EPYC).", "HSE06+SOC single point (3 atoms, 6×6×6 k-mesh): 16 s on 16 vCPUs (AMD EPYC).", "Together these used 5.9 vCPU-minutes."]}}